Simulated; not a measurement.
{"formula": "AgCdF4", "space_group": "I4/mcm", "property": "relaxed structure and formation energy", "method": {"name": "r²SCAN", "program": "dft", "known_error": "On oxides and halides in our tests, it missed measured formation enthalpies by 0.07 eV per atom and volumes by 1% on average. Its competing phases and elements may have used any of our builds. Put on one zero, their energies agreed within 0.13 meV per atom in nine of ten, but about one magnetic run in fifty ended in another state."}, "notes": ["A learned potential took the relaxation's first steps, and DFT finished it. No distortion of lower symmetry was looked for, except any that an order of spins or orbitals brings, so the crystal may be unstable against one.", "The hull is built from a list of measured and predicted phases of these elements, in the same method. Most of those were relaxed by a learned potential and then loosely by DFT, which in a few left the potential's cell as it was.", "In our tests the cohesive energies of 22 transition metals missed by 0.4 eV per atom on average, and a compound carries its elements' errors in proportion.", "The formation energy is relative to fcc Ag, hcp Cd and F₂ molecules.", "Our list of phases has no other structure of this formula, so none was compared.", "Its gap is called direct or indirect in the zone of the magnetic cell, which is twice as large as the crystal's primitive cell and folds its bands.", "r²SCAN can choose the wrong magnetic order, or give one to a crystal that really has none."], "caution": "Some of these results are doubtful; see the notes after them.", "values": {"formation_energy_eV_per_atom": -1.916, "energy_above_hull_meV_per_atom": 0, "cohesive_energy_eV_per_atom": 3.16, "band_gap_eV": 1.36, "gap_is_direct": false, "least_direct_gap_eV": 1.37, "density_g_per_cm3": 6.14, "volume_Å3_per_atom": 13.35, "magnetic_order": "antiferromagnetic", "kind_of_order_is_decided_in_this_method": true, "net_moment_μB_per_formula_unit": 0.0, "dimensions_of_bonding": 3, "is_polar": false, "nearest_neighbours_Å": {"Ag–F": 2.1, "Cd–F": 2.33}, "neighbours": {"Ag": "8 F (4 at 2.10 and 4 at 2.73 Å)", "Cd": "8 F at 2.33 Å", "F": "2 Ag at 2.10 and 2.73 Å and 2 Cd at 2.33 Å"}, "shortest_distances_of_other_pairs_Å": {"Ag–Cd": 3.84, "Ag–Ag": 3.84, "Cd–Cd": 3.84}, "lowest_mixture_of_other_formulas": [{"formula": "AgF2", "space_group": "Pbca", "share_of_atoms": 0.5, "formation_energy_eV_per_atom": -1.328, "structure_is_from": "the Materials Project"}, {"formula": "CdF2", "space_group": "Fm-3m", "share_of_atoms": 0.5, "formation_energy_eV_per_atom": -2.495, "structure_is_from": "the Materials Project"}], "energy_above_that_mixture_meV_per_atom": -4}, "structure": {"cell": {"a": 5.433, "c": 10.856}, "sites": [["Ag", "4d", 0, 0.5, 0], ["Cd", "4a", 0, 0, 0.25], ["F", "16l", 0.1983, 0.6983, 0.1335]], "relaxed_in": "r²SCAN", "before_relaxation": {"source": "a calculated one, made by putting other elements into a structure from the Materials Project or the Crystallography Open Database and relaxing it with the learned potential PET-OMat", "space_group": "I4/mcm", "cell": {"a": 5.556, "c": 11.032}, "sites": [["Ag", "4d", 0, 0.5, 0], ["Cd", "4a", 0, 0, 0.25], ["F", "16l", 0.195, 0.695, 0.1343]]}}, "notes_on_the_results": {"notes": ["Through its 8 F, Ag shares edges with 4 Ag and 8 Cd. Through its 8 F, Cd shares edges with 8 Ag and 4 Cd.", "The relaxed crystal is itself among the listed phases, one built by analogy with a form of CuCdF₄.", "Without a U, the gap in r²SCAN of a compound with moments on an open d shell can be several times too narrow."]}, "run_times": {"relaxation_and_ground_state": ["r²SCAN single point, 9 runs: from 5 s (12 atoms, 147 k-points, light settings) to 16 s (24 atoms, 64 k-points, spin-polarised, light settings) on 4 vCPUs, summing to 90 s.", "r²SCAN single point, 4 runs (24 atoms, spin-polarised): from 7 s (128 k-points) to 18 s (64 k-points, light settings) on 16 vCPUs, summing to 51 s.", "r²SCAN relaxation (12 atoms, 147 k-points, spin-polarised, 6 steps): 15 s on 16 vCPUs (Intel Xeon).", "r²SCAN single point with band energies, 2 runs (24 atoms, 128 k-points, spin-polarised): 9 s (bands at 26 k-points) and 57 s (bands at 44 k-points) on 16 vCPUs (AMD EPYC).", "Together these used 41 vCPU-minutes."]}}